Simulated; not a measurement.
{"formula": "ScIrGaAl4", "space_group": "P4/mmm", "property": "relaxed structure and formation energy", "method": {"name": "r²SCAN", "program": "dft", "known_error": "On alloys and other crystals with few anions or none in our tests, it missed measured formation enthalpies by 0.05 eV per atom and volumes by 1.5% on average. Its competing phases and elements may have used any of our builds. Put on one zero, their energies agreed within 0.13 meV per atom in nine of ten, but about one magnetic run in fifty ended in another state."}, "notes": ["A learned potential took the relaxation's first steps, and DFT finished it. No distortion of lower symmetry was looked for, except any that an order of spins or orbitals brings, so the crystal may be unstable against one.", "The values with spin–orbit coupling rest on a further run, with no atom moved. All the others leave it out.", "The hull is built from a list of measured and predicted phases of these elements, in the same method. Most of those were relaxed by a learned potential and then loosely by DFT, which in a few left the potential's cell as it was.", "In our tests the cohesive energies of 22 transition metals missed by 0.4 eV per atom on average, and a compound carries its elements' errors in proportion.", "The states at the Fermi level are averaged over about 0.1 eV.", "The formation energy is relative to hcp Sc (ferromagnetic in r²SCAN, unlike the real metal; the moments lower that metal by about 40 meV per Sc atom), fcc Ir, α-Ga and fcc Al.", "Our list of phases has no other structure of this formula, so none was compared."], "structure": {"cell": {"a": 4.207, "c": 6.68}, "sites": [["Sc", "1a", 0, 0, 0], ["Ir", "1b", 0, 0, 0.5], ["Ga", "1c", 0.5, 0.5, 0], ["Al", "4i", 0, 0.5, 0.2976]], "relaxed_in": "r²SCAN", "before_relaxation": {"source": "a calculated one from the Open Quantum Materials Database", "space_group": "P4/mmm", "cell": {"a": 4.226, "c": 6.731}, "sites": [["Sc", "1a", 0, 0, 0], ["Ir", "1b", 0, 0, 0.5], ["Ga", "1c", 0.5, 0.5, 0], ["Al", "4i", 0, 0.5, 0.2969]]}}, "values": {"formation_energy_eV_per_atom": -0.7, "energy_above_hull_meV_per_atom": 2, "cohesive_energy_eV_per_atom": 4.75, "band_gap_eV": 0.0, "states_at_fermi_level_per_eV_per_atom": 0.25, "unenhanced_sommerfeld_coefficient_mJ_per_K2_per_mol_of_atoms": 0.6, "density_g_per_cm3": 5.83, "volume_Å3_per_atom": 16.89, "magnetic_order": "none", "formation_energy_with_spin_orbit_eV_per_atom": -0.695, "band_gap_with_spin_orbit_eV": 0.0, "states_at_fermi_level_with_spin_orbit_per_eV_per_atom": 0.25, "dimensions_of_bonding": 3, "is_polar": false, "nearest_neighbours_Å": {"Ir–Al": 2.5, "Ga–Al": 2.89, "Sc–Al": 2.89}, "neighbours": {"Sc": "8 Al at 2.89 Å, 4 Ga at 2.97 Å and 2 Ir at 3.34 Å", "Ir": "8 Al at 2.50 Å and 2 Sc at 3.34 Å", "Ga": "8 Al at 2.89 Å and 4 Sc at 2.97 Å [cuboctahedron]", "Al": "2 Ir at 2.50 Å, 5 Al (1 at 2.70 and 4 at 2.97 Å), 2 Sc at 2.89 Å and 2 Ga at 2.89 Å"}, "lowest_mixture_of_other_formulas": [{"formula": "Sc2Ga3Al3", "space_group": "Pmmm", "share_of_atoms": 0.381, "formation_energy_eV_per_atom": -0.502, "structure_is_from": "Alexandria"}, {"formula": "Sc2Ir3Al9", "space_group": "Cmcm", "share_of_atoms": 0.333, "formation_energy_eV_per_atom": -0.897, "structure_is_by_analogy": true}, {"formula": "IrAl3", "space_group": "P6_3/mmc", "share_of_atoms": 0.286, "formation_energy_eV_per_atom": -0.742, "structure_is_from": "the Materials Project"}], "energy_above_that_mixture_meV_per_atom": 2}, "notes_on_the_results": {"notes": ["The relaxed crystal is itself among the listed phases, one from OQMD.", "No lower state came from starting with parallel or opposed spins."]}, "run_times": {"relaxation_and_ground_state": ["The learned potential PET-MAD, first guess at the structure, which DFT may not use (7 atoms): 10 s on 4 vCPUs (AMD EPYC).", "r²SCAN single point, 10 runs: from 4 s (7 atoms, 294 k-points, light settings) to 19 s (14 atoms, 144 k-points, spin-polarised, light settings) on 4 vCPUs (AMD EPYC), summing to 1.7 min.", "r²SCAN relaxation (7 atoms, 384 k-points, 5 steps): 11 s on 4 vCPUs (AMD EPYC).", "r²SCAN single point with band energies (7 atoms, 384 k-points, bands at 186 k-points): 11 s on 4 vCPUs (AMD EPYC).", "r²SCAN single point with density of states (7 atoms, 245 k-points, 1,960-point k-mesh for the density of states): 9 s on 4 vCPUs (AMD EPYC).", "r²SCAN+SOC single point with density of states (7 atoms, 245 k-points, 1,960-point k-mesh for the density of states): 9 s on 16 vCPUs (AMD EPYC).", "Together these used 12 vCPU-minutes."]}}